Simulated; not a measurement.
{"formula": "AuSbTeO6", "space_group": "P-31c", "property": "plasma frequency and Fermi velocity", "method": {"name": "r²SCAN", "program": "The DFT code and BoltzTraP2 26.3.1", "known_error": "In our tests on 28 metals, its plasma frequencies missed the measured ones by 13% in the median and were mostly too high, most of all in the magnets Fe and FeSn, at 1.7 and 2.6 times the measured."}, "notes": ["BoltzTraP2 interpolated the bands from 5772 irreducible k-points. The sums over the Fermi surface are at 300 K, without spin–orbit coupling. The plasma frequency is Drude's, unscreened. All electrons are taken to have one mean free path λ, which isn't calculated. Correlations that make electrons heavier are left out."], "caution": "Some of these results are doubtful; see the notes after them.", "structure": {"cell": {"a": 5.277, "c": 10.393}, "sites": [["Au", "2b", 0, 0, 0], ["Sb", "2c", "1/3", "2/3", 0.25], ["Te", "2d", "2/3", "1/3", 0.25], ["O", "12i", 0.0077, 0.3809, 0.6454]], "relaxed_in": "r²SCAN", "starting_structure": "a calculated one from the Alexandria database"}, "values": {"plasma_frequency_eV": 1.12, "rms_fermi_velocity_1e5_m_per_s": 2.22, "resistivity_times_mean_free_path_1e-16_ohm_m2": 129, "lowest_plasma_frequency_eV": 1.1, "highest_plasma_frequency_eV": 1.13, "resistivity_times_mean_free_path_along_best_axis_1e-16_ohm_m2": 118, "resistivity_times_mean_free_path_along_worst_axis_1e-16_ohm_m2": 136}, "ground_state": {"method": "r²SCAN", "program": "dft", "energy_above_hull_meV_per_atom": 110, "magnetic_order": "none"}, "notes_on_the_results": {"notes": ["The plasma frequency is 1.13 eV in the ab plane and 1.10 along c, with a root mean square of 1.12. On their own k-mesh, these sums have 0.14 states per eV and atom at the Fermi level.", "The resistivity times λ is 136 × 10⁻¹⁶ Ω m² in the ab plane and 118 along c, with a harmonic mean of 129.", "In this method it has few carriers, whose number rests on a slight overlap of the bands, so these figures are only rough.", "The remaining notes are on the crystal's structure and ground state.", "The ground state's bands, in r²SCAN, touch or overlap only slightly, and that functional can close a real gap.", "Spin–orbit coupling takes the ground state's density of states at the Fermi level from 0.12 to 0.17 per eV per atom."]}, "run_times": {"this_property": ["r²SCAN single point with band energies, 16 runs (18 atoms, 256 k-points): from 13 s (bands at 50 k-points) to 52 s (bands at 1,154 k-points) on 16 vCPUs (AMD EPYC), summing to 8.7 min.", "BoltzTraP2, band interpolation and Boltzmann transport, 5 runs (18 atoms, 6 bands): from 4 s (50 irreducible k-points) to 19 s (1,802 irreducible k-points) on 4 vCPUs (Intel Xeon), summing to 36 s.", "BoltzTraP2, band interpolation and Boltzmann transport (18 atoms, 6 bands, 5,772 irreducible k-points): 3.0 min on 32 vCPUs (AMD EPYC).", "Together these used 4.0 vCPU-hours."]}}